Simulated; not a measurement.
{"formula": "CaLaN4", "space_group": "C2", "property": "plasma frequency and Fermi velocity", "method": {"name": "r²SCAN", "program": "The DFT code and BoltzTraP2 26.3.1", "known_error": "In our tests on 28 metals, its plasma frequencies missed the measured ones by 13% in the median and were mostly too high, most of all in the magnets Fe and FeSn, at 1.7 and 2.6 times the measured."}, "notes": ["BoltzTraP2 interpolated the bands from 693 irreducible k-points. The sums over the Fermi surface are at 300 K, without spin–orbit coupling. The plasma frequency is Drude's, unscreened. All electrons are taken to have one mean free path λ, which isn't calculated. Correlations that make electrons heavier are left out."], "structure": {"cell": {"a": 6.523, "b": 4.053, "c": 6.503, "beta": 103.42}, "sites": [["Ca", "2a", 0, 0, 0], ["La", "2b", 0, 0.4228, 0.5], ["N", "4c", 0.2007, 0.5863, 0.1911], ["N", "4c", 0.1978, 0.8526, 0.7048]], "relaxed_in": "r²SCAN", "starting_structure": "a calculated one from the Open Quantum Materials Database"}, "values": {"plasma_frequency_eV": 4.86, "rms_fermi_velocity_1e5_m_per_s": 5.2, "resistivity_times_mean_free_path_1e-16_ohm_m2": 11.4, "lowest_plasma_frequency_eV": 2.94, "highest_plasma_frequency_eV": 5.59, "resistivity_times_mean_free_path_along_best_axis_1e-16_ohm_m2": 8.63, "resistivity_times_mean_free_path_along_worst_axis_1e-16_ohm_m2": 29.3}, "ground_state": {"method": "r²SCAN", "program": "dft", "energy_above_hull_meV_per_atom": 28, "magnetic_order": "none"}, "notes_on_the_results": {"notes": ["The plasma frequency is 5.59 eV along b, 5.56 at 7° from the normal to the bc plane and 2.94 at 7° from c, with a root mean square of 4.86. On their own k-mesh, these sums have 0.47 states per eV and atom at the Fermi level.", "The resistivity times λ is 8.63 × 10⁻¹⁶ Ω m² along b, 8.90 at 8° from the normal to the bc plane and 29.3 at 8° from c, with a harmonic mean of 11.4."]}, "run_times": {"this_property": ["r²SCAN single point with band energies (6 atoms, 500 k-points, bands at 242 k-points): 17 s on 4 vCPUs (AMD EPYC).", "r²SCAN single point with band energies, 2 runs (6 atoms, 500 k-points): 10 s (bands at 693 k-points) and 10 s (bands at 320 k-points) on 16 vCPUs (AMD EPYC).", "BoltzTraP2, band interpolation and Boltzmann transport, 2 runs (6 atoms, 3 bands): 4 s (242 irreducible k-points) and 5 s (693 irreducible k-points) on 4 vCPUs (AMD EPYC).", "Together these used 7.1 vCPU-minutes."]}}